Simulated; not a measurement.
{"formula": "FeCo", "space_group": "Pm-3m", "property": "vacancy", "of": {"defect": "Fe vacancy", "charge": 0}, "method": {"name": "r²SCAN supercell, relaxed in a fixed cell", "program": "dft", "known_error": "In 25 pure metals the vacancy's energy was 0.3 eV from the measured one on average and up to 1.1 eV off; no alloy or metallic compound was checked, and of magnetic compounds only two oxides, whose O vacancies were 0.3 and 0.9 eV too high."}, "notes": ["It is in a ferromagnetic supercell of 64 atoms that repeats every 9.8 Å.", "In the compound the chemical potential of Fe is at most its element's, and wherever it is lower, the vacancy costs less by as much.", "The remaining notes are on the crystal's structure and ground state.", "r²SCAN can give a metal moments that are too large, or that the real one lacks, and can choose the wrong order."], "structure": {"cell": {"a": 2.838}, "sites": [["Fe", "1a", 0, 0, 0], ["Co", "1b", 0.5, 0.5, 0.5]], "relaxed_in": "r²SCAN", "starting_structure": "a measured one from the Crystallography Open Database"}, "values": {"formation_energy_with_its_atom_put_in_its_element_eV": 2.47, "the_same_with_no_atom_moved_eV": 2.53, "element_as": "ferromagnetic bcc Fe (space group Im-3m)", "change_of_net_moment_muB": -5.0}, "ground_state": {"method": "r²SCAN", "program": "dft", "energy_above_hull_meV_per_atom": 0, "magnetic_order": "ferromagnetic"}, "notes_on_the_results": {"notes": ["Relaxing moves the nearest atoms: 8 Co by under 0.01 Å on average; 6 Fe by 0.03 Å inwards on average.", "A learned potential (PET-OMat) gave DFT its first guess. It also pushed the atoms around this vacancy to look for other minima, and the lowest that it reached in that way led DFT to a higher form. Also relaxed: the same site from a pushed guess, 0.16 eV higher (its largest move is Co's 2.30 Å and its tightest new contact is Co–Co at 2.51 Å)."]}, "run_times": {"this_property": ["The learned potential PET-OMat, relaxations of a supercell with a vacancy (63 atoms, 1 defect position): 27 s on 16 vCPUs (AMD EPYC).", "r²SCAN relaxation in a fixed cell, 3 runs (3×3×3 k-mesh, spin-polarised): from 4.1 min (64 atoms, 4 steps) to 11 min (63 atoms, 5 steps) on 16 vCPUs (AMD EPYC), summing to 22 min.", "r²SCAN single point, 2 runs (2 atoms, spin-polarised): 2 s (864 k-points) and 6 s (6,912 k-points) on 4 vCPUs (AMD EPYC).", "r²SCAN single point, 2 runs (63 atoms, spin-polarised): 42 s (3×3×3 k-mesh) and 11 min (6×6×6 k-mesh) on 16 vCPUs (AMD EPYC).", "Together these used 9.0 vCPU-hours.", "Its runs, timed or not, include those on the perfect crystal, but not any shared ones behind its element's energy."]}}